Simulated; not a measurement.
{"material": "amorphous Si₇₆Zr₂₄ oxynitride with 68% N", "family": "silicate glasses and oxynitrides", "design": {"base": "Si", "second": "Zr", "second_percent": 24, "third": null, "third_percent": 0, "fourth": null, "fourth_percent": 0, "nitrogen": 68}, "nominal_atomic_percent": {"N": 40.72, "O": 19.16, "Si": 30.49, "Zr": 9.63}, "method": "One cell of this glass, which learned potentials quenched from the melt and DFT then relaxed. One cell's values scatter about the glass's. Springs kept the hot anions from pairing. So fast a quench leaves more disorder than a real glass has, and the composition may really crystallise or unmix. VASP then calculated the cells in r²SCAN+rVV10 at one k-point, without spin. A cell counts as relaxed if no force is over 0.15 eV/Å. A learned potential proposes how the ions follow a strain or a field, and directions in which it slides are pinned. That can leave one cell's modulus a fifth too high. The moduli are Voigt's averages, an upper bound. Neighbours are counted within 1.32 times the cation's usual distance to its three nearest anions, and their means are over the cations. The mean bond length averages each kind of bond's median. The formation energy is from the elements' crystals and molecules, whose runs had their own cutoff and k-meshes, with no correction. The electrons' responses are plain r²SCAN's. The spectrum is of independent electrons on a finer mesh, with the empty bands raised by HSE06's shift. Tauc's line is fitted where α is 30,000 to 200,000 per cm, and no gap is given where it ends well below the cells' lowest transitions. The index is at 633 nm, from ε∞ in a finite field, with that spectrum's dispersion.", "check_against_measurements": {"summary": "Against measurements on dense films and bulk glasses of oxides and oxynitrides, this method's mean error, and its root-mean-square error in a change, were: density 1% low and 5% (45 cases); Young's modulus 18% low and 21% (29 cases); index 1% high and 3% (34 cases); dielectric constant κ 3% low and 37% (76 cases); Tauc gap 13% low and 23% (31 cases, and 1 with no value). Over amorphous materials of all sorts, they were 1% high and 2% for 50 bond lengths, and 1% high and 13% for 53 coordination numbers. No formation energy or thermal conductivity was compared.", "properties": {"density": {"bar": "met", "least_change_taken_as_resolved": "12%"}, "Young's modulus": {"bar": "missed, with an error in a change of 21% (23% among films), against a bar of 11% and 64% for predicting no change", "least_change_taken_as_resolved": "26%"}, "refractive index": {"bar": "missed, with an error in a change of 4.1% among films, against a bar of 3.5% and 19% for predicting no change", "least_change_taken_as_resolved": "7%"}, "dielectric constant κ": {"bar": "missed, with an error in a change of 37% (45% among films), against a bar of 15% and 90% for predicting no change", "least_change_taken_as_resolved": "45%"}, "Tauc gap": {"bar": "missed, with an error in a change of 23%, against a bar of 9% and 39% for predicting no change", "least_change_taken_as_resolved": "26%"}, "mean bond length": {"bar": "missed, with an error in a change of 2.7% among films, against a bar of 2% and 22% for predicting no change", "least_change_taken_as_resolved": "4%"}, "mean coordination number": {"bar": "missed, with an error in a change of 13% (15% among films), against a bar of 10% and 69% for predicting no change", "least_change_taken_as_resolved": "17%"}}}, "atoms_in_the_cell": {"N": 42, "O": 19, "Si": 31, "Zr": 10}, "density_g_per_cm3": 3.725, "youngs_modulus_gpa": 184.887, "mean_coordination": 4.585, "mean_bond_length_angstrom": 1.894, "formation_energy_ev_per_atom": -1.745, "bulk_modulus_gpa": 128.37, "shear_modulus_gpa": 73.371, "failures": [], "structure_from_the_learned_potential": {"cubic_cell_side_angstrom": 10.62, "positions_angstrom": {"N": [[4.963, 3.23, 9.59], [2.004, 4.431, 9.247], [5.85, 9.107, 5.967], [7.343, 8.975, 0.203], [0.327, 9.665, 3.563], [9.761, 2.655, 1.483], [1.614, 2.173, 2.342], [6.729, 6.382, 6.844], [7.551, 2.121, 9.09], [9.687, 4.355, 10.262], [1.606, 4.814, 5.809], [5.515, 5.687, 1.52], [8.429, 8.59, 6.836], [10.215, 9.247, 0.56], [6.302, 7.942, 8.654], [9.578, 1.605, 4.034], [9.33, 7.114, 9.443], [4.205, 0.715, 2.364], [7.157, 5.064, 9.235], [2.177, 10.165, 0.808], [0.284, 3.982, 3.716], [8.712, 8.215, 2.576], [5.64, 0.087, 9.091], [6.459, 1.108, 4.184], [2.144, 7.266, 0.447], [3.974, 2.113, 5.117], [4.496, 3.376, 2.974], [8.058, 0.337, 1.911], [2.882, 5.465, 2.859], [7.049, 6.09, 4.064], [2.639, 8.002, 5.146], [7.53, 0.504, 6.827], [2.515, 1.831, 7.646], [0.689, 7.302, 2.821], [10.281, 3.011, 6.413], [3.135, 10.273, 6.524], [10.197, 0.021, 6.323], [8.34, 5.191, 2.043], [0.069, 8.151, 5.517], [4.403, 5.834, 8.717], [8.996, 10.147, 9.065], [9.45, 5.612, 5.411]], "O": [[3.738, 4.034, 6.925], [6.128, 3.951, 5.728], [1.274, 9.641, 8.968], [0.249, 1.205, 10.278], [5.395, 1.933, 7.323], [2.814, 1.911, 0.123], [1.45, 1.547, 5.139], [3.39, 4.46, 0.609], [7.36, 3.186, 0.645], [9.976, 5.185, 8.032], [3.587, 8.553, 2.276], [4.257, 9.884, 4.372], [3.737, 8.062, 7.237], [4.457, 8.841, 10.499], [4.598, 5.986, 5.289], [6.091, 9.172, 2.611], [1.265, 7.007, 7.815], [8.24, 10.069, 4.532], [0.847, 5.21, 1.105]], "Si": [[6.036, 6.224, 8.498], [5.899, 9.14, 9.785], [4.583, 9.69, 2.846], [10.435, 1.578, 5.579], [8.849, 10.162, 7.395], [2.792, 1.196, 6.069], [6.66, 3.442, 9.748], [9.884, 9.576, 4.958], [1.258, 8.212, 4.229], [4.235, 4.754, 2.004], [1.79, 6.31, 1.881], [0.801, 10.25, 10.382], [3.803, 4.549, 9.628], [3.084, 8.658, 0.728], [6.771, 5.597, 2.506], [8.79, 3.964, 1.028], [4.042, 9.004, 5.772], [6.79, 8.106, 7.011], [4.874, 1.841, 3.578], [8.906, 8.707, 10.042], [7.529, 9.279, 1.875], [6.753, 10.476, 5.43], [8.095, 0.878, 3.5], [10.301, 8.73, 2.221], [10.57, 4.366, 5.348], [6.182, 5.599, 5.423], [2.711, 1.041, 1.555], [8.85, 5.406, 9.245], [6.63, 1.108, 8.115], [10.597, 2.501, 2.939], [4.871, 3.092, 6.272]], "Zr": [[1.465, 3.533, 7.463], [2.484, 3.781, 3.992], [9.214, 6.302, 3.525], [8.718, 1.157, 0.011], [3.964, 1.441, 9.08], [0.839, 6.208, 9.725], [1.072, 3.244, 0.364], [9.716, 6.913, 6.935], [3.225, 6.137, 6.689], [1.693, 8.951, 7.124]]}}, "structure_relaxed_by_dft": {"cubic_cell_side_angstrom": 10.605, "positions_angstrom": {"N": [[4.941, 3.205, 9.566], [2.002, 4.422, 9.247], [5.86, 9.071, 5.928], [7.309, 8.876, 0.231], [0.311, 9.64, 3.591], [9.732, 2.665, 1.486], [1.608, 2.193, 2.351], [6.736, 6.363, 6.817], [7.534, 2.119, 9.045], [9.687, 4.292, 10.194], [1.59, 4.829, 5.784], [5.487, 5.669, 1.46], [8.447, 8.591, 6.809], [10.2, 9.173, 0.568], [6.301, 7.928, 8.626], [9.564, 1.611, 4.026], [9.326, 7.087, 9.389], [4.197, 0.725, 2.358], [7.161, 5.037, 9.198], [2.155, 10.141, 0.84], [0.234, 4.03, 3.69], [8.699, 8.183, 2.598], [5.637, 0.074, 9.084], [6.454, 1.113, 4.169], [2.158, 7.251, 0.459], [3.948, 2.126, 5.107], [4.501, 3.392, 2.989], [8.054, 0.319, 1.897], [2.874, 5.451, 2.855], [7.062, 5.988, 4.017], [2.676, 7.993, 5.156], [7.499, 0.492, 6.809], [2.482, 1.856, 7.648], [0.699, 7.29, 2.848], [10.238, 3.039, 6.384], [3.192, 10.29, 6.575], [10.16, 0.062, 6.349], [8.316, 5.254, 1.909], [0.152, 8.209, 5.589], [4.405, 5.813, 8.701], [8.931, 10.131, 9.085], [9.446, 5.667, 5.388]], "O": [[3.707, 4.036, 6.907], [6.123, 3.927, 5.736], [1.251, 9.612, 8.979], [0.229, 1.176, 10.299], [5.35, 1.905, 7.311], [2.797, 1.889, 0.113], [1.432, 1.535, 5.141], [3.353, 4.421, 0.616], [7.36, 3.148, 0.621], [10.02, 5.172, 7.982], [3.586, 8.545, 2.304], [4.235, 9.92, 4.388], [3.752, 8.067, 7.251], [4.45, 8.841, 10.5], [4.613, 5.964, 5.26], [6.086, 9.172, 2.646], [1.307, 6.994, 7.812], [8.238, 10.056, 4.522], [0.812, 5.229, 1.095]], "Si": [[6.037, 6.208, 8.478], [5.896, 9.113, 9.773], [4.574, 9.696, 2.864], [10.396, 1.595, 5.581], [8.822, 10.163, 7.406], [2.778, 1.206, 6.076], [6.636, 3.426, 9.706], [9.872, 9.57, 5.004], [1.283, 8.215, 4.249], [4.222, 4.745, 1.996], [1.783, 6.305, 1.886], [0.78, 10.209, 10.404], [3.795, 4.533, 9.621], [3.086, 8.645, 0.754], [6.752, 5.608, 2.436], [8.775, 3.968, 0.986], [4.061, 9.005, 5.777], [6.806, 8.085, 6.989], [4.869, 1.846, 3.573], [8.871, 8.664, 10.04], [7.517, 9.244, 1.885], [6.741, 10.459, 5.406], [8.09, 0.879, 3.484], [10.286, 8.706, 2.247], [10.536, 4.392, 5.336], [6.193, 5.567, 5.397], [2.694, 1.045, 1.561], [8.862, 5.362, 9.185], [6.608, 1.095, 8.095], [10.567, 2.524, 2.936], [4.849, 3.088, 6.269]], "Zr": [[1.427, 3.559, 7.449], [2.476, 3.784, 3.985], [9.225, 6.242, 3.467], [8.688, 1.21, 0.022], [3.934, 1.397, 9.055], [0.853, 6.217, 9.719], [1.077, 3.243, 0.357], [9.761, 6.924, 6.925], [3.24, 6.143, 6.656], [1.746, 8.95, 7.154]]}}, "run_times": ["melt and quench on the learned potential PET-MAD-S 1.6 (with VASP's single points, to correct its pressure), 6 runs (100 to 102 atoms): 6,027 to 6,650 s each on 4 vCPUs (AMD EPYC).", "r²SCAN+rVV10 relaxation in VASP, 6 runs (100 to 102 atoms): 252 to 966 s each on 16 vCPUs (AMD EPYC).", "r²SCAN response to a field in VASP, 4 runs (100 to 102 atoms): 755 to 1,667 s each on 16 vCPUs (AMD EPYC, Intel Xeon).", "r²SCAN+rVV10 force constants in VASP, 4 runs (100 to 102 atoms): 371 to 671 s each on 16 vCPUs (AMD EPYC).", "r²SCAN+rVV10 elastic constants in VASP, 6 runs (100 to 102 atoms): 619 to 1,012 s each on 16 vCPUs (AMD EPYC).", "HSE06 levels in VASP, 4 runs (100 to 102 atoms): 94 to 198 s each on 16 vCPUs (AMD EPYC, Intel Xeon).", "r²SCAN optical spectrum in VASP, 4 runs (100 to 102 atoms): 404 to 729 s each on 16 vCPUs (AMD EPYC)."]}